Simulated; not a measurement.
{"formula": "Ba2B4Se13", "space_group": "P2_1/c", "property": "point defect", "of": {"defect": "As on Se's site", "site": ["Se", "4e", 0.0395, 0.1501, 0.8381]}, "method": {"name": "HSE06 supercell at one k-point, with the atoms held where r²SCAN left them after a search in PBEsol, and corrected for its size", "program": "VASP 6.6.1, with our DFT code for the band gap and the permittivities, and pydefect 0.10.1 for the correction"}, "notes": ["Only the nearest neighbours are listed, so longer bonds may be left out.", "The remaining notes are on the crystal's structure and ground state.", "The gap in r²SCAN is typically 20 to 30% too narrow, by our tests."], "caution": "Some of these results are doubtful; see the notes after them.", "structure": {"cell": {"a": 12.89, "b": 11.791, "c": 13.103, "beta": 103.54}, "sites": [["Ba", "4e", 0.1028, 0.1008, 0.2197], ["Ba", "4e", 0.3624, 0.5909, 0.1081], ["B", "4e", 0.0299, 0.726, 0.0876], ["B", "4e", 0.2167, 0.2204, 0.52], ["B", "4e", 0.2368, 0.7314, 0.2948], ["B", "4e", 0.4842, 0.7269, 0.3993], ["Se", "4e", 0.0395, 0.1501, 0.8381], ["Se", "4e", 0.0864, 0.1153, 0.4878], ["Se", "4e", 0.1026, 0.6823, 0.4905], ["Se", "4e", 0.1323, 0.6254, 0.1951], ["Se", "4e", 0.1655, 0.6734, 0.8915], ["Se", "4e", 0.1849, 0.1131, 0.9844], ["Se", "4e", 0.2821, 0.2061, 0.6777], ["Se", "4e", 0.2976, 0.6422, 0.7144], ["Se", "4e", 0.3107, 0.1433, 0.433], ["Se", "4e", 0.3543, 0.621, 0.3706], ["Se", "4e", 0.419, 0.1545, 0.1857], ["Se", "4e", 0.4415, 0.6087, 0.8637], ["Se", "4e", 0.4552, 0.2255, 0.9426]], "relaxed_in": "r²SCAN", "starting_structure": "a measured one from the Crystallography Open Database"}, "values": {"host_band_gap_eV": 2.25, "stable_charges": [1, 0, -1], "transition_levels": [{"charges": "+1/0", "above_valence_band_eV": 0.35, "below_conduction_band_eV": 1.9}, {"charges": "0/-1", "above_valence_band_eV": 0.79, "below_conduction_band_eV": 1.46}]}, "ground_state": {"method": "r²SCAN", "program": "our DFT code", "energy_above_hull_meV_per_atom": 0, "magnetic_order": "none"}, "notes_on_the_results": {"notes": ["Charges from +1 to −1 were calculated, in a supercell of 76 atoms whose images lie 11.8 Å apart. There, at one mean-value k-point, away from Γ, VASP relaxed twelve defect structures with PBEsol, and then, with r²SCAN, the best at each charge that the defect held. A relaxation stops, often at its first step in the second functional, once it is predicted to gain under 4 meV more in the first or 8 meV in the second, and that gain is counted. One that runs out of steps may have up to 50 meV left. The size correction (after Kumagai and Oba) uses a static permittivity of 8.4 to 11.1 by axis. Of three sites it is on the one that is lowest at a charge of −1, by 0.43 and 0.72 eV in PBEsol. Its other charges were started only there, and on another site its levels may differ. Of the 13 sites that Se has, only three were calculated.", "VASP then ran HSE06 on three of the defect's structures and on the perfect cell, with the atoms held. Those are the states that were stable in r²SCAN or might become so, and the hybrid hasn't tested any other charge. The valence-band top is the perfect cell's highest level, moved by r²SCAN's step from its k-point to the true top, and the gap of 2.2 eV is HSE06's by our DFT code.", "As the Fermi level rises through the gap, the defect's charge goes from +1 to 0, then −1. (+1/0) lies 0.35 eV above the valence-band top and 1.90 eV below the conduction-band bottom. (0/−1) lies 0.79 eV above the valence-band top and 1.46 eV below the conduction-band bottom.", "Counting from the valence-band top, the study from r²SCAN's energies, in the same gap, has (+1/0) at 0.29 eV; (0/−1) at 0.73 eV.", "At a charge of −1, it has 1 B at 2.12 Å and 2 Se at 2.39 to 2.48 Å, where Se had 1 B at 2.07 Å and 1 Se at 2.39 Å, and one Se atom has moved 0.8 Å towards the defect's site. At a charge of 0, with one unpaired electron and 51% of the atoms' spin on one As, it has 1 B at 2.09 Å and 1 Se at 2.34 Å, where Se had 1 B at 2.07 Å and 1 Se at 2.39 Å, and lies 0.4 Å off the site. At a charge of +1, it has 1 B at 2.10 Å and 1 Se at 2.30 Å, where Se had 1 B at 2.07 Å and 1 Se at 2.39 Å, and lies 0.6 Å off the site, and one Se atom has moved 1.1 Å off its site."], "on_the_method": {"known_error": "Only two deep acceptors' levels were checked, which were 0.06 and 0.13 eV deeper than measured."}}, "run_times": {"this_property": ["Our DFT code, r²SCAN single point (76 atoms, 6 k-points): 21 s on 16 vCPUs (AMD EPYC).", "Our DFT code, HSE06 single point with band energies (76 atoms, 2 k-points, bands at 1 k-point): 45 min on 32 vCPUs (AMD EPYC).", "Our DFT code, r²SCAN single point with band energies (76 atoms, 12 k-points, bands at 4 k-points): 39 s on 16 vCPUs (AMD EPYC).", "Our DFT code, r²SCAN DFPT Γ-point phonons, permittivity and Born charges with their ground state (76 atoms, 8 k-points, further k-points of its own for the field's response): 32 min on 16 vCPUs (AMD EPYC).", "pydefect, finite-size charge corrections, 27 runs: 2 to 3 s each on 4 vCPUs (Intel Xeon), summing to 58 s.", "Its runs, timed or not, include those on the perfect crystal, and the semilocal search for the defect's structures."]}}